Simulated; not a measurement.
{"step": "Ir(EtCp)(cod)* → Ir(cyclo[C(CHCH3)CHCHCHCH])(cod)* + H*", "covered_by": "(EtCp)*, 2 in the cell, or 1.2 a nm²", "abbreviations": {"EtCp": "ethylcyclopentadienyl, C7H9", "cod": "1,5-cyclooctadiene, C8H12"}, "face": "Ir(111)", "about": "Part of a network of reactions for the thermal atomic layer deposition of Ir on itself. The slab was cut from the crystal at rev-vdW-DF2's lattice (a = 3.859 Å), and is 11.1 Å thick, with its lowest 67% of atoms held. In rev-vdW-DF2's tests of this slab with Cl, CO and an adatom, a finer k-mesh than the energies' moved an energy of adsorption by up to 0.02 eV (1.0%), a wider cell (where the site was the same) by 0.05 eV (2.3%), and more held layers by 0.06 eV (2.9%), where the percentages are of those energies' mean size.", "method": "Plane-wave PAW DFT in our DFT code. rev-vdW-DF2 made the structures and vibrations, from starts that learned potentials proposed, and r²SCAN+rVV10, optB88-vdW and RPBE are single points on those structures. optB88-vdW is close kin to rev-vdW-DF2, so their agreement shows little. RPBE has no dispersion, so it binds large fragments too weakly, to the slab and to each other. A star marks what is adsorbed. Energies are electronic, with no zero-point energy unless they say so. PET-MAD ran with D3 dispersion. The slab is Ir150, with its lowest 100 atoms held, in a cell of 1.61 nm² by 32.5 Å, with a dipole correction. Its k-mesh is 2×2 shifted for structures and 3×3 shifted for energies, which are extrapolated from a Gaussian smearing of 0.2 eV. Each energy had a search for lower electronic states. rev-vdW-DF2's also tested for a magnet, and the other methods have spin only where it found one. In a bond or a structure the slab's atoms are marked (s) and the layer's (l), and z is from the slab's highest atom under the layer alone. Atoms count as bonded within 1.22 times the sum of their covalent radii plus 0.1 Å, and hollows of different stacking aren't told apart. Wavenumbers are with the slab held still, so by the reduced mass the stretch of a bond to one of its atoms is too low, by up to about half where that atom is much the lighter. The layer is held still too, so the stretch of a heavy atom's bond to one of its light atoms can be several times too low. The layer's copies are spectators, and whatever the equation names is added to them. Every structure has that same count, which stay whole on the slab but are arranged anew, and its energy is taken against the layer alone, as its own search arranged it, which needn't be the lowest way. What is added can squeeze the spectators into the rest of a small cell, which can cost more than on a wide face at this coverage. Only a metal atom that is added, bare or in a complex, may bond to spectators, and not if one of its ligands is their like. Any other bond to one counts as another species, and so as another step. Whether such a layer would form, or last at a process's temperature, isn't tested here. Each reactant and product is at its lowest found, in a cell of its own with the whole layer. But Ir(EtCp)(cod)* was sought by landing the free molecule, so a lower form may lie behind a barrier. A path may pass through such a form, and the values still count from the given one.", "the_layer_alone_in_rev-vdW-DF2": {"copies_by_their_bonds": {"C to 1 Ir (×5)": 2}}, "search": "The learned potential PET-MAD began 18 scans and 40 guesses with the bonds half made, tried tops in 112 further arrangements of the spectators, and refined the lowest. DFT tried 3 of its lowest paths, and a lower one may exist. Moves between sites, of the spectators too, are taken to be faster than the step.", "known_errors": ["Against 15 barriers of small molecules on Ru, Rh, Ir and NiAl, derived from measurements (three are those of functionals that match molecular beams, one of them RPBE), the mean absolute error was 0.41 eV (46% of the mean size) in rev-vdW-DF2, 0.50 (55%) in r²SCAN+rVV10, 0.35 (39%) in optB88-vdW and 0.16 (18%) in RPBE. On average rev-vdW-DF2 put the 7 from the gas 0.56 eV (77%) too low, the 5 splittings on the surface 0.29 eV (31%) too low and the 3 recombinations 0.28 eV (22%) too high. In rev-vdW-DF2, 29 differences between them of over 0.2 eV (0.87 on average) were 58% off, and 86% had the right sign. So rev-vdW-DF2 missed our pass mark (0.2 eV and 25%, with differences under 50% off and 85% right in sign). RPBE met it. Trends between faces are barely tested. No measured case had a halogen, a precursor or a large ligand, or was on Mo or a silicide.", "In all 26 whole reactions that were checked against tabulated enthalpies (of metal halides, carbonyls and RuO₄), all four methods put the way from the gaseous precursor to the film too far uphill, by a mean 1.6 to 1.9 eV a molecule (47% to 57% of the mean size). Their spread doesn't show this error, and how it's shared among the steps is unknown.", "That check is of clean faces. Among spectators only two values were checked, water's binding among O on Ru and CO's barrier to burning among O on Rh (with 0.44 of a layer, against the measured 0.5), and the mean absolute error was 0.18 eV (20% of the mean size) in rev-vdW-DF2, 0.33 (37%) in r²SCAN+rVV10, 0.18 (21%) in optB88-vdW and 0.27 (30%) in RPBE. These are too few for a pass.", "A lower arrangement may exist. A fragment that is no step's reactant has seldom had such a start.", "Of 161 random states and tops on covered faces, a search twice as long from another seed found one lower by over 0.1 eV for 29 (18%), by 1.12 eV at most, and only a higher one for 25. It found one for 1 of the 2 that had none.", "In 14 random cases with no spin in the narrower cells, VASP's r²SCAN+rVV10 gave the saddles' heights over their two ends within 0.008 eV of this program's on average (1.0% of their mean size), and 0.04 eV at worst."], "outcome": "The top is a saddle that was converged on DFT's forces, with a negative curvature along its mode. DFT relaxations from its two sides gave the structures before and after it. Those could stop at 0.05 eV/Å, so either may be a shelf and no true minimum.", "top_above_the_reactants_eV": {"covered": {"rev-vdW-DF2": 0.93, "r²SCAN+rVV10": 0.85, "optB88-vdW": 1.15, "RPBE": 1.13, "range": "0.30 eV, 30% of their mean size (0.30 eV without RPBE)"}, "clean": {"rev-vdW-DF2": 0.54, "r²SCAN+rVV10": 0.43, "optB88-vdW": 0.67, "RPBE": 1.11}}, "top_above_the_free_molecule_eV": {"covered": {"rev-vdW-DF2": -0.39, "r²SCAN+rVV10": -0.78, "optB88-vdW": -0.49, "RPBE": 1.97, "range": "2.75 eV, 303% of their mean size (0.39 eV without RPBE)", "signs": "differ, but only by RPBE's"}, "clean": {"rev-vdW-DF2": -0.8, "r²SCAN+rVV10": -1.22, "optB88-vdW": -0.79, "RPBE": 1.36}}, "rise_of_the_top_from_the_clean_face_eV": {"rev-vdW-DF2": 0.4, "r²SCAN+rVV10": 0.44, "optB88-vdW": 0.29, "RPBE": 0.61, "range": "0.32 eV, 74% of their mean size (0.15 eV without RPBE)", "signs": "agree"}, "rates": {"about": "By transition-state theory, at kT/h over the highest in free energy of the top and the two sides, with no tunnelling, diffusion or count of equivalent paths. Where two fragments meet, a constant is per site, and is to be multiplied by both coverages. The adsorbate's atoms vibrate harmonically on a rigid slab, with imaginary modes and those under 50 cm⁻¹ raised to that, which understates the entropy of what is loosely bound. They leave out the layer's own vibrations and the entropy of its arrangements. The products apart have no energy here, so no rise to them is counted.", "°C": [200, 300, 400], "forward": {"rev-vdW-DF2_zero_point_change_to_the_top_eV": -0.19, "rev-vdW-DF2_prefactor_over_the_top_at_300_°C_per_s": "9.1e+11", "log10_rate_constant_per_s": {"rev-vdW-DF2": [4.0, 5.4, 6.4], "r²SCAN+rVV10": [4.9, 6.1, 7.1], "optB88-vdW": [1.7, 3.5, 4.8], "RPBE": [1.9, 3.7, 5.0], "range": [3.2, 2.6, 2.3], "range_without_RPBE": [3.2, 2.6, 2.3]}}, "from_the_gas": {"about": "Of an ideal gas that is trapped at every collision, and then either leaves or takes this step, on 15 sites a nm². It assumes a free way to where the path begins, which may be a ready hole in the layer, so the real chance may be orders of magnitude lower.", "collisions_per_site_and_s_at_10_Pa": [4100.0, 3700.0, 3400.0], "log10_chance_per_collision_if_the_way_in_is_free": {"rev-vdW-DF2": [-0.4, -1.2, -1.8], "r²SCAN+rVV10": [0.0, 0.0, 0.0], "optB88-vdW": [-0.1, -0.4, -1.0], "RPBE": [-25.3, -21.9, -19.4], "range": [25.3, 21.9, 19.4], "range_without_RPBE": [0.4, 1.2, 1.8]}}}, "in_rev-vdW-DF2": {"apart": {"Ir(EtCp)(cod)*": "no bond to the slab", "H*": "H to 3 Ir"}, "along_the_path": {"before": {"eV_against_the_top_on_the_structures_mesh": -0.59, "parting_C6–H8_Å": 1.12, "bonded": "C to 1 Ir; H to 1 Ir"}, "top": {"eV_against_the_top_on_the_structures_mesh": 0.0, "parting_C6–H8_Å": 1.54, "bonded": "C to 1 Ir (×2); H to 1 Ir (×2)"}, "after": {"eV_against_the_top_on_the_structures_mesh": -0.57, "parting_C6–H8_Å": 2.42, "bonded": "C to 1 Ir (×2); H to 2 Ir"}}, "at_the_top": {"bonds_to_the_slab_Å": {"C6–Ir(s)": [2.36], "H8–Ir(s)": [1.65], "C10–Ir(s)": [2.17], "H11–Ir(s)": [1.95]}, "own_bonds_Å": {"C2–C6": 1.52, "Ir1–C9": 2.29, "C6–C9": 1.47, "Ir1–C10": 2.28, "C9–C10": 1.46, "C10–H11": 1.19, "Ir1–C12": 2.19, "C10–C12": 1.46, "Ir1–C14": 2.29, "C12–C14": 1.43, "Ir1–C16": 2.33, "C9–C16": 1.43, "C14–C16": 1.43, "Ir1–C18": 2.14, "Ir1–C20": 2.12, "C18–C20": 1.44, "C20–C22": 1.52, "C22–C25": 1.54, "Ir1–C28": 2.12, "C25–C28": 1.53, "Ir1–C30": 2.12, "C28–C30": 1.44, "C30–C32": 1.51, "C18–C35": 1.53, "C32–C35": 1.54}, "bader_charge_e": 0.11, "bader_charges_e": {"Ir1": 0.54, "C2": 0.03, "C6": -0.07, "C9": -0.07, "C10": -0.21, "C12": -0.12, "C14": -0.08, "C16": -0.1, "C18": -0.09, "C20": -0.09, "C22": 0.04, "C25": 0.04, "C28": -0.1, "C30": -0.08, "C32": 0.06, "C35": 0.05}, "work_function_eV": {"the_layer_alone": 4.25, "with_it": 3.74}, "wavenumbers_cm-1": "841i 27 37 51 53 69 80 102 146 169 174 181 210 240 247 260 275 285 309 318 347 395 400 437 462 486 497 509 521 565 597 601 659 680 692 707 773 774 799 806 815 822 832 861 866 873 883 890 898 923 960 972 982 991 992 997 1013 1026 1039 1059 1075 1076 1128 1142 1155 1166 1189 1209 1218 1224 1246 1276 1283 1308 1310 1312 1333 1337 1342 1346 1366 1393 1412 1420 1421 1431 1432 1435 1440 1459 1929 2059 2882 2890 2896 2910 2911 2922 2947 2951 2954 2963 2971 2979 2984 2994 3004 3013 3127 3136 3146", "to_the_nearest_spectators_Å": ["H5–H(l) 2.15", "H4–H(l) 2.69"], "structure_Å": "Ir1 0.00 0.00 3.99; C2 1.40 3.79 3.18; H3 1.78 3.35 4.12; H4 2.23 4.34 2.70; H5 0.61 4.52 3.44; C6 0.90 2.70 2.25; H7 1.73 2.04 1.98; H8 0.15 3.67 1.32; C9 -0.24 1.91 2.75; C10 -0.81 0.79 2.01; H11 -0.03 0.01 1.58; C12 -1.87 0.24 2.87; H13 -2.50 -0.59 2.60; C14 -2.02 1.09 4.01; H15 -2.76 0.99 4.79; C16 -1.01 2.10 3.94; H17 -0.84 2.88 4.68; C18 1.46 0.11 5.55; H19 1.44 1.10 6.02; C20 2.10 0.03 4.26; H21 2.53 0.96 3.86; C22 2.78 -1.22 3.73; H23 3.74 -1.38 4.25; H24 3.03 -1.04 2.67; C25 1.87 -2.46 3.82; H26 2.07 -3.11 2.95; H27 2.09 -3.06 4.72; C28 0.39 -2.08 3.79; H29 -0.15 -2.45 2.91; C30 -0.39 -1.84 4.98; H31 -1.46 -2.09 4.91; C32 0.16 -1.90 6.38; H33 0.33 -2.95 6.70; H34 -0.60 -1.49 7.06; C35 1.45 -1.07 6.52; H36 2.34 -1.70 6.35; H37 1.54 -0.69 7.55; Ir(s) 0.73 3.02 -0.08; Ir(s) -0.67 0.64 -0.15; H(l) 0.83 6.41 2.45; H(l) 4.63 3.12 2.66"}}, "notes": ["Ir(EtCp)(cod)* is bound differently on the clean face (C to 1 Ir), so the two faces' values are of unlike states.", "In RPBE the reactant lies above the free molecule at this structure, so barriers and rates from that state mean little there."], "doubts": ["The barrier to getting through the layer from the gas has no estimate here, and may be what limits this step."], "run_times": ["a search for a fragment's layers with the learned potential PET-MAD (262 atoms): 4,219 s on 16 vCPUs (AMD EPYC).", "anneals by molecular dynamics, and relaxations with a learned potential, and not DFT (182 atoms): 118 s on one shared H100.", "relaxations with a learned potential, and not DFT (182 atoms): 2 s on one shared H100.", "rev-vdW-DF2 relaxation of a slab in our DFT code, 4 runs (182 atoms): 279 to 618 s each on 16 vCPUs (AMD EPYC).", "a run of our DFT code that needed more memory (182 atoms): 380 s on 16 vCPUs (AMD EPYC).", "rev-vdW-DF2 single point on a slab in our DFT code, with a search for lower electronic states, 2 runs (182 to 219 atoms): 706 to 2,817 s each on 32 vCPUs (AMD EPYC, Intel Xeon).", "a search for a fragment's poses with the learned potential PET-MAD (187 atoms): 888 s on 16 vCPUs (AMD EPYC).", "a search for a step's saddles with the learned potential PET-MAD, 2 runs (187 to 219 atoms): 1,340 to 5,763 s each on 16 vCPUs (AMD EPYC, Intel Xeon).", "a search for a fragment's poses among spectators with the learned potential PET-MAD (219 atoms): 889 s on 16 vCPUs (AMD EPYC).", "rev-vdW-DF2 search for a saddle and its ends in our DFT code, with the learned potential PET-MAD choosing the steps (219 atoms): 3,458 s on 16 vCPUs (AMD EPYC).", "r²SCAN+rVV10 single point on a slab in our DFT code, with a search for lower electronic states (182 atoms): 705 s on 16 vCPUs (AMD EPYC).", "optB88-vdW single point on a slab in our DFT code, with a search for lower electronic states (182 atoms): 253 s on 16 vCPUs (AMD EPYC).", "RPBE single point on a slab in our DFT code, with a search for lower electronic states (182 atoms): 208 s on 16 vCPUs (AMD EPYC).", "rev-vdW-DF2 single point on a slab in our DFT code, with a search for lower electronic states (182 atoms): 187 s on 16 vCPUs (Intel Xeon).", "r²SCAN+rVV10 single point on a slab in our DFT code, with a search for lower electronic states (219 atoms): 829 s on 32 vCPUs (Intel Xeon).", "optB88-vdW single point on a slab in our DFT code, with a search for lower electronic states (219 atoms): 200 s on 32 vCPUs (AMD EPYC).", "RPBE single point on a slab in our DFT code, with a search for lower electronic states (219 atoms): 233 s on 32 vCPUs (Intel Xeon).", "rev-vdW-DF2 force constants of an adsorbate by finite differences in our DFT code, 7 runs (219 atoms): 2,049 to 5,696 s each on 16 vCPUs (AMD EPYC, Intel Xeon)."]}